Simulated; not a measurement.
{"material": "amorphous Sc₀.₆La₀.₄O₁.₅ on Si", "family": "amorphous insulators on silicon, germanium and other cubic channels", "design": {"channel": "Si", "host": "Sc", "guest": "La", "share": 0.4, "nitrogen": 0}, "what": "one periodic stack of amorphous Sc₀.₆La₀.₄O₁.₅ and Si(001), with two interfaces", "formula": "La18Sc26O82Si88", "method": "A stack is periodic, with two abrupt interfaces on Si(001), and has no native oxide, interlayer, hydrogen or fixed charge. The insulator has just enough extra anions to take the electrons of the faces' cut bonds. The insulator was melted and quenched between the faces by the learned potential PET-MAD, with every mass set to 25 u, under restraints that keep the channel whole, its back bonds free of anions, the anions apart and the film unpolarised. Then r²SCAN relaxed it for up to about eight steps at one k-point, with the channel's inner planes held, and lined up the two sides by the potentials at their atoms. The insulator's edges are medians over 6 cells of the glass alone, which PET-MAD quenched and r²SCAN relaxed. They are from PBE0 with 1/ε∞ of exact exchange, in one snapshot of PET-MAD's zero-point and 300 K vibrations. The channel's edges are HSE06's at r²SCAN's lattice, with the valence edge raised as spin–orbit coupling raises r²SCAN's. The code is our DFT code, but for the channel's lattice and spin–orbit shift and the glass's ε∞, which are VASP's.", "check_against_measurements": {"summary": "This method failed its check, against internal photoemission from one group on 12 channels and photoemission from seven groups on silicon. Between channels, a change in the insulator's conduction edge over the channel's valence edge was 0.68 eV off (root mean square), where 0.5 was allowed and predicting no change gives 0.70. A change of insulator was 0.69 eV off for electrons, against 0.64, and 0.87 for holes, against 0.92. Without silica, both were about twice as far off as predicting no change. Against internal photoemission, the conduction edges of insulators other than silica lay 0.5 eV too low on silicon, on average, and 0.5 eV too high on germanium. Barriers for holes were 0.7 eV too high on average, and Al₂O₃'s and HfO₂'s on silicon 0.9 to 2.3 eV too high. Nine of the alloy channels weren't compared, SiGe among them. The channel's gap, which the barrier for electrons subtracts, is unchecked, as are the density, the permittivity and the bonds.", "properties": {}}, "caveats": ["The potential feels no long-range field, and it sets where the ions near the interface end up, and so the interface's dipole. Melting eight pairs again in r²SCAN moved their mean barriers by up to 0.7 eV, and the standard errors leave that out.", "A stack has a gap if r²SCAN gives it over 0.3 eV at its one k-point. The others are averaged in, and the mean is unsound if they are the majority.", "By our own rule, a cell is partly crystallised if its cations' strongest Bragg peak is over half a perfect crystal's. Glassy ones have 0.15 to 0.4 of it, and some lie between.", "The hybrid's gaps of these glasses can miss those of real films by about 2 eV either way. Silica's is 9.9 eV against a measured 8.9 (Afanas'ev and Stesmans, 2000)."], "against_photoemission": "This very pair wasn't compared. In the check's LaScO₃ on Si, the insulator's conduction edge over the channel's valence edge is 0.18 eV below one group's measured value, and the barrier for holes is within 0.1 eV of what follows from that group's gap of the insulator. This design may miss by another amount.", "this_stack": {"electron_barrier_ev": 1.837, "hole_barrier_ev": 2.665, "r2scan_gap_at_one_k_point_ev": 1.224}, "mean_of_all_stacks": {"electron_barrier_ev": 1.966, "hole_barrier_ev": 2.535, "percent_with_a_gap": 90.0}, "partly_crystallised": false, "strongest_bragg_peak_of_the_cations": 0.282, "mean_atom_of_the_channel_faces": {"bonds_to_insulator_anions": 2.0, "bonds_to_insulator_cations": 0.0, "bonds_along_the_face": 0.0, "share_with_under_four_bonds": 0.0}, "largest_force_left_ev_angstrom": 0.058, "quench_ps": 13.8, "structure_from_learned_potential": {"lattice_angstrom": [[10.88, 0.0, 0.0], [0.0, 10.88, 0.0], [0.0, 0.0, 31.075]], "sites_fractional": [["Si", 0.0371, 0.0104, 0.4474], ["Si", 0.2303, 0.2304, 0.4351], ["Si", 0.9965, 0.4713, 0.4324], ["Si", 0.2761, 0.7495, 0.4416], ["Si", 0.4831, 0.9716, 0.435], ["Si", 0.7767, 0.2778, 0.4433], ["Si", 0.5273, 0.522, 0.4382], ["Si", 0.7328, 0.7419, 0.4367], ["Si", 0.1235, 0.36, 0.3881], ["Si", 0.3771, 0.1218, 0.3942], ["Si", 0.1309, 0.8679, 0.3987], ["Si", 0.3797, 0.6185, 0.3942], ["Si", 0.6331, 0.3747, 0.3961], ["Si", 0.8812, 0.1195, 0.4026], ["Si", 0.6237, 0.8704, 0.3907], ["Si", 0.8809, 0.6267, 0.3965], ["Si", 0.991, 0.2385, 0.3495], ["Si", 0.249, 0.9961, 0.3513], ["Si", 0.0023, 0.7523, 0.3521], ["Si", 0.2502, 0.4972, 0.3502], ["Si", 0.5026, 0.2515, 0.3518], ["Si", 0.7544, 0.0037, 0.3528], ["Si", 0.4968, 0.7466, 0.3486], ["Si", 0.753, 0.5032, 0.3512], ["Si", 0.125, 0.125, 0.3063], ["Si", 0.375, 0.375, 0.3063], ["Si", 0.125, 0.625, 0.3063], ["Si", 0.375, 0.875, 0.3063], ["Si", 0.625, 0.125, 0.3063], ["Si", 0.875, 0.375, 0.3063], ["Si", 0.625, 0.625, 0.3063], ["Si", 0.875, 0.875, 0.3063], ["Si", 0.0, 0.0, 0.2626], ["Si", 0.25, 0.25, 0.2626], ["Si", 0.0, 0.5, 0.2626], ["Si", 0.25, 0.75, 0.2626], ["Si", 0.5, 0.0, 0.2626], ["Si", 0.75, 0.25, 0.2626], ["Si", 0.5, 0.5, 0.2626], ["Si", 0.75, 0.75, 0.2626], ["Si", 0.125, 0.375, 0.2188], ["Si", 0.375, 0.125, 0.2188], ["Si", 0.125, 0.875, 0.2188], ["Si", 0.375, 0.625, 0.2188], ["Si", 0.625, 0.375, 0.2188], ["Si", 0.875, 0.125, 0.2188], ["Si", 0.625, 0.875, 0.2188], ["Si", 0.875, 0.625, 0.2188], ["Si", 0.0, 0.25, 0.1751], ["Si", 0.25, 0.0, 0.1751], ["Si", 0.0, 0.75, 0.1751], ["Si", 0.25, 0.5, 0.1751], ["Si", 0.5, 0.25, 0.1751], ["Si", 0.75, 0.0, 0.1751], ["Si", 0.5, 0.75, 0.1751], ["Si", 0.75, 0.5, 0.1751], ["Si", 0.125, 0.125, 0.1313], ["Si", 0.375, 0.375, 0.1313], ["Si", 0.125, 0.625, 0.1313], ["Si", 0.375, 0.875, 0.1313], ["Si", 0.625, 0.125, 0.1313], ["Si", 0.875, 0.375, 0.1313], ["Si", 0.625, 0.625, 0.1313], ["Si", 0.875, 0.875, 0.1313], ["Si", 0.0018, 0.0003, 0.0853], ["Si", 0.2488, 0.2509, 0.0858], ["Si", 1.0, 0.5022, 0.0881], ["Si", 0.2519, 0.7485, 0.0851], ["Si", 0.4962, 0.0031, 0.0863], ["Si", 0.7544, 0.2499, 0.0897], ["Si", 0.4956, 0.5058, 0.0862], ["Si", 0.7479, 0.7531, 0.0865], ["Si", 0.1235, 0.3804, 0.0429], ["Si", 0.376, 0.1323, 0.04], ["Si", 0.1305, 0.878, 0.0404], ["Si", 0.3721, 0.6225, 0.0366], ["Si", 0.6365, 0.3845, 0.0491], ["Si", 0.8798, 0.1347, 0.043], ["Si", 0.6191, 0.8757, 0.0419], ["Si", 0.8838, 0.635, 0.0443], ["Si", 0.9759, 0.2887, 0.9977], ["Si", 0.2645, 0.9901, 0.9943], ["Si", 0.0293, 0.7301, 0.9972], ["Si", 0.2241, 0.5099, 0.9929], ["Si", 0.5384, 0.2466, 0.0051], ["Si", 0.7301, 0.0292, 0.0042], ["Si", 0.4698, 0.7784, 0.9946], ["Si", 0.77, 0.4959, 0.004], ["O", 0.9967, 0.6744, 0.5433], ["O", 0.2426, 0.8317, 0.5794], ["O", 0.1487, 0.6489, 0.6326], ["O", 0.5971, 0.3111, 0.572], ["O", 0.726, 0.4634, 0.7335], ["La", 0.1314, 0.871, 0.6476], ["O", 0.7606, 0.0409, 0.556], ["O", 0.6533, 0.0215, 0.7654], ["O", 0.9181, 0.9578, 0.7448], ["O", 0.7397, 0.7661, 0.7017], ["O", 0.7506, 0.7008, 0.7933], ["La", 0.4877, 0.2369, 0.5146], ["O", 0.033, 0.7309, 0.7032], ["O", 0.1858, 0.2037, 0.8715], ["La", 0.6314, 0.6018, 0.5361], ["O", 0.5992, 0.2713, 0.6885], ["Sc", 0.787, 0.2789, 0.5533], ["La", 0.7849, 0.7198, 0.6313], ["Sc", 0.8499, 0.043, 0.6157], ["O", 0.5684, 0.5174, 0.8413], ["La", 0.1414, 0.2844, 0.593], ["O", 0.9722, 0.3034, 0.5455], ["O", 0.1853, 0.4978, 0.7254], ["O", 0.5217, 0.747, 0.9464], ["O", 0.1019, 0.3734, 0.6569], ["O", 0.0784, 0.6026, 0.8559], ["O", 0.2565, 0.6923, 0.4892], ["O", 0.0811, 0.5028, 0.4737], ["La", 0.7446, 0.7756, 0.9383], ["Sc", 0.8929, 0.6211, 0.8314], ["O", 0.3596, 0.5993, 0.5666], ["O", 0.7137, 0.0013, 0.6565], ["Sc", 0.9171, 0.8331, 0.5368], ["Sc", 0.4266, 0.7461, 0.601], ["O", 0.4674, 0.2985, 0.8731], ["O", 0.7459, 0.7747, 0.558], ["Sc", 0.4593, 0.8611, 0.8959], ["O", 0.0224, 0.2565, 0.9492], ["O", 0.7913, 0.4756, 0.5455], ["La", 0.4505, 0.4323, 0.609], ["O", 0.3953, 0.1532, 0.7966], ["O", 0.94, 0.8747, 0.6016], ["O", 0.9971, 0.7967, 0.815], ["Sc", 0.5393, 0.1756, 0.7483], ["Sc", 0.2697, 0.343, 0.7001], ["O", 0.7931, 0.9783, 0.9603], ["O", 0.4456, 0.7769, 0.8364], ["O", 0.2261, 0.9566, 0.8104], ["O", 0.1415, 0.4775, 0.5565], ["Sc", 0.2968, 0.0456, 0.7544], ["Sc", 0.038, 0.7843, 0.8882], ["Sc", 0.9733, 0.482, 0.5278], ["La", 0.8399, 0.315, 0.7971], ["La", 0.5764, 0.1153, 0.8517], ["O", 0.8505, 0.7464, 0.8778], ["Sc", 0.6562, 0.9215, 0.5271], ["O", 0.9737, 0.7747, 0.9516], ["O", 0.3379, 0.3489, 0.5532], ["O", 0.7123, 0.559, 0.9614], ["La", 0.0641, 0.4146, 0.8887], ["O", 0.4299, 0.0681, 0.7097], ["O", 0.4776, 0.4807, 0.486], ["La", 0.8151, 0.3342, 0.6753], ["O", 0.7655, 0.8225, 0.4793], ["O", 0.4206, 0.3411, 0.7468], ["O", 0.9016, 0.2297, 0.7301], ["La", 0.4943, 0.1156, 0.6411], ["O", 0.5317, 0.017, 0.4825], ["O", 0.6201, 0.2784, 0.7974], ["O", 0.3978, 0.0323, 0.89], ["La", 0.3352, 0.6704, 0.7116], ["Sc", 0.1331, 0.5232, 0.7888], ["Sc", 0.8176, 0.6204, 0.7339], ["O", 0.5044, 0.3241, 0.9623], ["O", 0.1648, 0.9513, 0.7199], ["Sc", 0.2019, 0.0124, 0.8794], ["O", 0.2285, 0.8242, 0.888], ["Sc", 0.5725, 0.6661, 0.807], ["O", 0.6316, 0.631, 0.4527], ["O", 0.2812, 0.4262, 0.8171], ["O", 0.8651, 0.3885, 0.9859], ["Sc", 0.216, 0.2565, 0.8098], ["O", 0.3746, 0.8696, 0.4498], ["O", 0.2428, 0.4378, 0.9475], ["O", 0.011, 0.9453, 0.4932], ["O", 0.9501, 0.5495, 0.7731], ["O", 0.7134, 0.2467, 0.4891], ["O", 0.2926, 0.3119, 0.4724], ["Sc", 0.4641, 0.3817, 0.8153], ["O", 0.4053, 0.4931, 0.6786], ["Sc", 0.0647, 0.8282, 0.7558], ["O", 0.1854, 0.1965, 0.7432], ["Sc", 0.7454, 0.9444, 0.717], ["O", 0.5832, 0.6323, 0.6102], ["La", 0.8866, 0.1189, 0.911], ["O", 0.7059, 0.2217, 0.9005], ["O", 0.367, 0.8098, 0.6569], ["Sc", 0.5439, 0.4447, 0.7195], ["Sc", 0.0271, 0.1003, 0.7172], ["O", 0.1449, 0.1183, 0.4567], ["O", 0.2118, 0.051, 0.9506], ["O", 0.876, 0.5509, 0.6696], ["O", 0.8568, 0.4557, 0.8626], ["La", 0.3224, 0.9414, 0.5263], ["La", 0.8238, 0.9196, 0.8209], ["O", 0.3363, 0.2643, 0.6443], ["Sc", 0.2653, 0.7851, 0.827], ["O", 0.3701, 0.8865, 0.9805], ["La", 0.645, 0.4138, 0.9049], ["O", 0.8298, 0.2264, 0.6133], ["O", 0.8837, 0.3845, 0.4529], ["O", 0.0138, 0.0697, 0.6546], ["O", 0.4989, 0.6043, 0.7535], ["O", 0.501, 0.8399, 0.5511], ["O", 0.8379, 0.1232, 0.8364], ["O", 0.4065, 0.092, 0.5658], ["O", 0.2093, 0.7003, 0.7742], ["O", 0.0569, 0.3517, 0.8142], ["La", 0.3322, 0.2394, 0.929], ["O", 0.6271, 0.1317, 0.9901], ["Sc", 0.1699, 0.6588, 0.5695], ["Sc", 0.2815, 0.476, 0.5101], ["Sc", 0.0625, 0.5514, 0.6769], ["O", 0.6343, 0.9074, 0.882], ["O", 0.0171, 0.9666, 0.8824], ["O", 0.1245, 0.6202, 0.9822]]}, "structure_after_r2scan": {"lattice_angstrom": [[10.88, 0.0, 0.0], [0.0, 10.88, 0.0], [0.0, 0.0, 31.075]], "sites_fractional": [["Si", 0.0321, 0.0114, 0.4468], ["Si", 0.228, 0.2263, 0.4336], ["Si", 0.9963, 0.4688, 0.4321], ["Si", 0.2695, 0.7549, 0.4417], ["Si", 0.4801, 0.9717, 0.434], ["Si", 0.7738, 0.2813, 0.444], ["Si", 0.5212, 0.524, 0.4373], ["Si", 0.7283, 0.7392, 0.4366], ["Si", 0.1215, 0.3585, 0.3873], ["Si", 0.376, 0.1208, 0.3931], ["Si", 0.1262, 0.8698, 0.3986], ["Si", 0.374, 0.6216, 0.3944], ["Si", 0.6306, 0.3764, 0.3965], ["Si", 0.8773, 0.1214, 0.4035], ["Si", 0.6222, 0.8692, 0.3905], ["Si", 0.8802, 0.6261, 0.3974], ["Si", 0.9884, 0.237, 0.3492], ["Si", 0.2471, 0.9948, 0.3508], ["Si", 0.0008, 0.7513, 0.3519], ["Si", 0.2488, 0.4967, 0.35], ["Si", 0.5026, 0.2516, 0.3514], ["Si", 0.7532, 0.0036, 0.3527], ["Si", 0.4951, 0.7459, 0.3485], ["Si", 0.7528, 0.5031, 0.3513], ["Si", 0.125, 0.125, 0.3063], ["Si", 0.375, 0.375, 0.3063], ["Si", 0.125, 0.625, 0.3063], ["Si", 0.375, 0.875, 0.3063], ["Si", 0.625, 0.125, 0.3063], ["Si", 0.875, 0.375, 0.3063], ["Si", 0.625, 0.625, 0.3063], ["Si", 0.875, 0.875, 0.3063], ["Si", 0.0, 0.0, 0.2626], ["Si", 0.25, 0.25, 0.2626], ["Si", 0.0, 0.5, 0.2626], ["Si", 0.25, 0.75, 0.2626], ["Si", 0.5, 0.0, 0.2626], ["Si", 0.75, 0.25, 0.2626], ["Si", 0.5, 0.5, 0.2626], ["Si", 0.75, 0.75, 0.2626], ["Si", 0.125, 0.375, 0.2188], ["Si", 0.375, 0.125, 0.2188], ["Si", 0.125, 0.875, 0.2188], ["Si", 0.375, 0.625, 0.2188], ["Si", 0.625, 0.375, 0.2188], ["Si", 0.875, 0.125, 0.2188], ["Si", 0.625, 0.875, 0.2188], ["Si", 0.875, 0.625, 0.2188], ["Si", 0.0, 0.25, 0.1751], ["Si", 0.25, 0.0, 0.1751], ["Si", 0.0, 0.75, 0.1751], ["Si", 0.25, 0.5, 0.1751], ["Si", 0.5, 0.25, 0.1751], ["Si", 0.75, 0.0, 0.1751], ["Si", 0.5, 0.75, 0.1751], ["Si", 0.75, 0.5, 0.1751], ["Si", 0.125, 0.125, 0.1313], ["Si", 0.375, 0.375, 0.1313], ["Si", 0.125, 0.625, 0.1313], ["Si", 0.375, 0.875, 0.1313], ["Si", 0.625, 0.125, 0.1313], ["Si", 0.875, 0.375, 0.1313], ["Si", 0.625, 0.625, 0.1313], ["Si", 0.875, 0.875, 0.1313], ["Si", 0.9992, 0.0021, 0.0856], ["Si", 0.2471, 0.2525, 0.0867], ["Si", 0.001, 0.5004, 0.0884], ["Si", 0.2514, 0.7474, 0.0858], ["Si", 0.4992, 0.0002, 0.0873], ["Si", 0.7546, 0.25, 0.0883], ["Si", 0.4957, 0.5053, 0.086], ["Si", 0.7474, 0.7531, 0.0867], ["Si", 0.1236, 0.3803, 0.0422], ["Si", 0.3743, 0.1283, 0.0444], ["Si", 0.1266, 0.8764, 0.0429], ["Si", 0.3707, 0.6223, 0.0366], ["Si", 0.6327, 0.383, 0.0476], ["Si", 0.8809, 0.1346, 0.0404], ["Si", 0.621, 0.8749, 0.0409], ["Si", 0.8822, 0.6323, 0.0458], ["Si", 0.9787, 0.2918, 0.9952], ["Si", 0.2621, 0.991, 0.9998], ["Si", 0.0247, 0.7307, 0.9997], ["Si", 0.2209, 0.5128, 0.9924], ["Si", 0.5271, 0.2395, 0.007], ["Si", 0.7284, 0.0294, 0.002], ["Si", 0.466, 0.7803, 0.9952], ["Si", 0.7705, 0.4963, 0.0043], ["O", 0.9855, 0.6791, 0.5356], ["O", 0.2373, 0.838, 0.5781], ["O", 0.1159, 0.6521, 0.6226], ["O", 0.5803, 0.3576, 0.565], ["O", 0.7343, 0.4528, 0.7328], ["La", 0.1164, 0.8599, 0.6445], ["O", 0.7721, 0.0141, 0.5512], ["O", 0.6504, 0.0146, 0.7666], ["O", 0.9117, 0.9559, 0.7418], ["O", 0.7207, 0.7637, 0.7055], ["O", 0.7495, 0.6948, 0.7952], ["La", 0.4799, 0.2445, 0.5127], ["O", 0.021, 0.7278, 0.7006], ["O", 0.1882, 0.1991, 0.8627], ["La", 0.6127, 0.5937, 0.537], ["O", 0.592, 0.2512, 0.6958], ["Sc", 0.7681, 0.2993, 0.5536], ["La", 0.762, 0.7296, 0.631], ["Sc", 0.8376, 0.042, 0.6123], ["O", 0.5731, 0.5299, 0.8544], ["La", 0.1267, 0.288, 0.5931], ["O", 0.9526, 0.3067, 0.5511], ["O", 0.1845, 0.4887, 0.715], ["O", 0.5106, 0.7507, 0.9458], ["O", 0.0405, 0.3777, 0.65], ["O", 0.0915, 0.6257, 0.8576], ["O", 0.2435, 0.7033, 0.4898], ["O", 0.0839, 0.4964, 0.4733], ["La", 0.7315, 0.7781, 0.9344], ["Sc", 0.9017, 0.6282, 0.8303], ["O", 0.3462, 0.598, 0.5655], ["O", 0.7069, 0.9775, 0.653], ["Sc", 0.8993, 0.8401, 0.535], ["Sc", 0.409, 0.7436, 0.5997], ["O", 0.4576, 0.3005, 0.8711], ["O", 0.7309, 0.7667, 0.5567], ["Sc", 0.4353, 0.8528, 0.8928], ["O", 0.0266, 0.2654, 0.946], ["O", 0.787, 0.486, 0.5464], ["La", 0.4308, 0.4379, 0.6099], ["O", 0.3879, 0.1154, 0.7951], ["O", 0.9272, 0.8713, 0.6014], ["O", 0.9924, 0.7934, 0.8104], ["Sc", 0.5295, 0.1518, 0.7511], ["Sc", 0.2827, 0.3308, 0.7028], ["O", 0.7811, 0.9836, 0.9555], ["O", 0.4159, 0.7535, 0.8371], ["O", 0.2092, 0.9261, 0.8019], ["O", 0.1301, 0.4823, 0.5545], ["Sc", 0.2873, 0.027, 0.749], ["Sc", 0.035, 0.7956, 0.8944], ["Sc", 0.9643, 0.4875, 0.5266], ["La", 0.8411, 0.3201, 0.7943], ["La", 0.5688, 0.1174, 0.8527], ["O", 0.8555, 0.7509, 0.8779], ["Sc", 0.645, 0.9148, 0.5252], ["O", 0.9642, 0.7828, 0.9555], ["O", 0.3215, 0.3441, 0.5525], ["O", 0.7115, 0.5634, 0.9623], ["La", 0.0878, 0.4213, 0.8792], ["O", 0.4282, 0.0545, 0.707], ["O", 0.4649, 0.4821, 0.4842], ["La", 0.8253, 0.3354, 0.6713], ["O", 0.7594, 0.8232, 0.4784], ["O", 0.3889, 0.3284, 0.7561], ["O", 0.8972, 0.2276, 0.7285], ["La", 0.5121, 0.12, 0.6411], ["O", 0.5266, 0.0198, 0.4816], ["O", 0.6016, 0.297, 0.7912], ["O", 0.3868, 0.0302, 0.8872], ["La", 0.3576, 0.6511, 0.7162], ["Sc", 0.1275, 0.509, 0.7764], ["Sc", 0.8112, 0.6189, 0.733], ["O", 0.4807, 0.309, 0.9637], ["O", 0.1514, 0.95, 0.7135], ["Sc", 0.2016, 0.0083, 0.8617], ["O", 0.224, 0.8338, 0.8867], ["Sc", 0.5745, 0.6715, 0.8165], ["O", 0.6266, 0.6302, 0.4533], ["O", 0.2719, 0.4429, 0.8209], ["O", 0.8641, 0.3887, 0.9856], ["Sc", 0.2386, 0.2609, 0.8018], ["O", 0.371, 0.8718, 0.4501], ["O", 0.2415, 0.4422, 0.947], ["O", 0.005, 0.949, 0.4929], ["O", 0.9492, 0.5506, 0.7709], ["O", 0.7085, 0.2534, 0.4903], ["O", 0.2903, 0.3065, 0.4715], ["Sc", 0.4608, 0.4144, 0.8193], ["O", 0.4284, 0.4705, 0.6864], ["Sc", 0.0644, 0.8257, 0.7529], ["O", 0.1857, 0.1858, 0.7394], ["Sc", 0.7392, 0.9406, 0.716], ["O", 0.5632, 0.6353, 0.6114], ["La", 0.8884, 0.1285, 0.9084], ["O", 0.698, 0.2221, 0.9017], ["O", 0.3445, 0.7756, 0.6589], ["Sc", 0.5555, 0.4103, 0.7316], ["Sc", 0.0201, 0.1, 0.7132], ["O", 0.1415, 0.1176, 0.4563], ["O", 0.2069, 0.0597, 0.9585], ["O", 0.8577, 0.5601, 0.668], ["O", 0.8869, 0.454, 0.858], ["La", 0.3245, 0.9497, 0.5261], ["La", 0.8242, 0.9214, 0.8187], ["O", 0.3226, 0.266, 0.6442], ["Sc", 0.2338, 0.7453, 0.8288], ["O", 0.3647, 0.8881, 0.9838], ["La", 0.6225, 0.4067, 0.9134], ["O", 0.7569, 0.2152, 0.6125], ["O", 0.8823, 0.3866, 0.4549], ["O", 0.9935, 0.0871, 0.6497], ["O", 0.5026, 0.5652, 0.7702], ["O", 0.4889, 0.8345, 0.5493], ["O", 0.8248, 0.1274, 0.8356], ["O", 0.4304, 0.0941, 0.5662], ["O", 0.2036, 0.6858, 0.7686], ["O", 0.0674, 0.3439, 0.8023], ["La", 0.3089, 0.2268, 0.9275], ["O", 0.6204, 0.1298, 0.9912], ["Sc", 0.1573, 0.6692, 0.5599], ["Sc", 0.2687, 0.4689, 0.5086], ["Sc", 0.0472, 0.5584, 0.6699], ["O", 0.6154, 0.8876, 0.874], ["O", 0.0153, 0.9723, 0.8782], ["O", 0.1219, 0.625, 0.9824]]}, "definitions": "The barrier for holes is the channel's valence edge less the insulator's, and that for electrons is the insulator's conduction edge less the channel's. By our own rule, the glass's valence edge passes over one filled level for every 20 anions, which in oxides usually puts it 0.2 to 0.7 eV under the highest, and with nitrogen can put it further. Its conduction edge passes over up to as many empty levels that are spread over fewer than ten atoms.", "run_times": ["r²SCAN and HSE06 on the channel's crystal in our DFT code (8 atoms): 26 s on 16 vCPUs (Intel Xeon).", "melt, quench and vibrations of the glass with PET-MAD, 6 runs (100 atoms): 1,692 to 2,012 s each on 4 vCPUs (AMD EPYC).", "r²SCAN relaxation of the glass in our DFT code, 6 runs (100 atoms): 200 to 399 s each on 16 vCPUs (AMD EPYC, Intel Xeon).", "levels of the glass in our DFT code, once with HSE06 and twice with dielectric-dependent PBE0, 6 runs (100 atoms): 235 to 506 s each on 16 vCPUs (AMD EPYC, Intel Xeon).", "melt and quench of the insulator on the channel with PET-MAD, 10 runs (214 atoms): 553 to 5,271 s each on 16 vCPUs (AMD EPYC, Intel Xeon).", "r²SCAN relaxation of the stack in our DFT code, 10 runs (214 atoms): 145 to 315 s each on 16 vCPUs (AMD EPYC, Intel Xeon)."]}